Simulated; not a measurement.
{"formula": "AlAsO4", "space_group": "P3_121", "property": "surface energy and band edges", "of": {"face": "(0 1 -1 2)", "termination": "O, with O at 0.75 Å beneath it as cut"}, "method": {"name": "r²SCAN on a slab, with HSE06 for the band edges that are marked so", "program": "dft", "known_error": "In our tests on ten faces, ionisation energies were on average 0.4 eV off in HSE06 and 0.8 in r²SCAN, and up to 1.1 and 1.7 too low (MgO), and seven faces' affinities 0.3 and 0.4 eV off on average, and up to 0.9 and 1.2; the surface energy is untested."}, "notes": ["The band edges are the crystal's own, and leave out the face's states in the gap.", "The cut isn't flat, but goes round some atoms.", "The cut breaks 5.6 Al–O (1.75 Å) bonds per nm², for the two new faces together.", "The slab is bare and stoichiometric. A learned potential (PET-OMat) chose its cut and starting positions, from which r²SCAN relaxed it, with its middle held. A reconstruction may have been missed.", "The remaining notes are on the crystal's structure and ground state.", "The gap in r²SCAN is typically 20 to 30% too narrow, by our tests."], "caution": "Some of these results are doubtful; see the notes after them.", "values": {"surface_energy_J_per_m2": 0.83, "ionisation_energy_eV": 8.51, "electron_affinity_eV": 3.49, "ionisation_energy_hse06_eV": 9.4, "electron_affinity_hse06_eV": 3.12, "gap_at_face_eV": 4.62, "filled_surface_states_above_valence_top_eV": 0.2, "empty_surface_states_below_conduction_bottom_eV": 0.21, "tensile_surface_stress_averaged_over_directions_N_per_m": -0.1, "outer_atoms_move_out_from_slab_middle_A": {"O": -1.02}}, "structure": {"cell": {"a": 5.039, "c": 11.272}, "sites": [["Al", "3a", 0.458, 0, "1/3"], ["As", "3b", 0.456, 0, "5/6"], ["O", "6c", 0.1094, 0.7024, 0.2807], ["O", "6c", 0.1185, 0.7143, 0.7864]], "relaxed_in": "r²SCAN", "starting_structure": "a measured one from the Crystallography Open Database", "slab": {"atoms": 90, "thickness_A": 17.3, "surface_cell": {"a": 5.04, "b": 14.26, "gamma": 90.0}}}, "ground_state": {"method": "r²SCAN", "program": "dft", "energy_above_hull_meV_per_atom": 0, "magnetic_order": "none"}, "notes_on_the_results": {"notes": ["Relaxing forms new Al–O bonds of 1.84 Å in place of severed ones.", "It moves O atoms by up to 1.8 Å, so the values are of a face that has rearranged, and may no longer end as it was cut."]}, "run_times": {"this_property": ["The learned potential PET-OMat, first guess at the structure, which DFT may not use (18 atoms): 8 s on 4 vCPUs (AMD EPYC).", "The learned potential PET-OMat, screening and relaxations of candidate slabs, 4 runs: from 4.5 min (at most 128 atoms, 1 face) to 16 min (at most 128 atoms, 12 faces) on 16 vCPUs (AMD EPYC), summing to 32 min.", "r²SCAN relaxation in a fixed cell, 6 runs (cell with vacuum): from 31 s (54 atoms, 8 k-points, 6 steps) to 3.7 min (180 atoms, 4 k-points, 11 steps) on 16 vCPUs (AMD EPYC), summing to 11 min.", "r²SCAN single point, 14 runs: from 22 s (54 atoms, 8 k-points, cell with vacuum) to 16 min (180 atoms, 30 k-points, cell with vacuum) on 16 vCPUs, summing to 49 min.", "r²SCAN single point, 4 runs: from 20 s (18 atoms, 56 k-points) to 53 s (54 atoms, 3 k-points, cell with vacuum) on 4 vCPUs (AMD EPYC), summing to 2.5 min.", "r²SCAN single point with band energies, 3 runs (cell with vacuum): from 82 s (90 atoms, 8 k-points, bands at 18 k-points) to 4.4 min (180 atoms, 4 k-points, bands at 14 k-points) on 16 vCPUs (AMD EPYC), summing to 9.9 min.", "r²SCAN single point with band energies (18 atoms, 36 k-points, bands at 1 k-point): 8 s on 4 vCPUs (AMD EPYC).", "HSE06 single point with band energies (18 atoms, 36 k-points, bands at 1 k-point): 26 s on 16 vCPUs (AMD EPYC).", "HSE06 single point, 2 runs (cell with vacuum): 6.8 min (54 atoms, 3 k-points) and 33 min (108 atoms, 2 k-points) on 16 vCPUs (AMD EPYC).", "HSE06 single point (108 atoms, 4 k-points, cell with vacuum): 59 min on 32 vCPUs (AMD EPYC).", "Together these used 69 vCPU-hours.", "These runs were for 3 cuts of its faces together."]}}